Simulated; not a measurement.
{"formula": "NH6AsO4", "space_group": "I-42d", "property": "large polarons", "method": {"name": "r²SCAN, by Fröhlich's model and Feynman's solution of it, from the band masses, the Born charges and the vibrations at Γ", "program": "dft", "known_error": "In our tests on six simple semiconductors and halides, the electrons' coupling lay within 20% of the value that follows from measurements in five (listed by Devreese, arXiv:cond-mat/0004497) and was half of it in CuCl (whose measured phonon we took from memory), and holes, edges of d or f bands and compounds of Pb, Bi or Po weren't tested."}, "notes": ["Spin–orbit coupling is left out. Where an edge is made of the levels of As, other than s levels, it can change that carrier's mass severalfold, and the other values change with the mass.", "Masses are in electron masses, at the polar phonons' energy from each band edge, and α is the Fröhlich coupling. The model leaves out short-range forces, which can trap a carrier whatever its α.", "Here k is in the reciprocal vectors of the cell that is given.", "The remaining notes are on the crystal's structure and ground state.", "The gap in r²SCAN is typically 20 to 30% too narrow, by our tests."], "caution": "Some of these results are doubtful; see the notes after them.", "values": {"electron_frohlich_coupling": null, "electron_polaron_binding_meV": null, "electron_polaron_mass_m_e": null, "hole_frohlich_coupling": null, "hole_polaron_binding_meV": null, "hole_polaron_mass_m_e": null, "mean_longitudinal_polar_phonon_meV": null}, "structure": {"cell": {"a": 7.583, "c": 7.798}, "sites": [["N", "4a", 0, 0, 0], ["H", "8d", 0.3451, 0.25, 0.125], ["H", "16e", 0.0194, 0.6104, 0.3245], ["As", "4b", 0, 0, 0.5], ["O", "16e", 0.0916, 0.6604, 0.8718]], "relaxed_in": "r²SCAN", "starting_structure": "a calculated one from the Materials Project"}, "ground_state": {"method": "r²SCAN", "program": "dft", "energy_above_hull_meV_per_atom": 34, "magnetic_order": "none"}, "notes_on_the_results": {"notes": ["A vibration at Γ is imaginary, at 714i cm⁻¹, so the crystal would distort. That vibration's kinetic energy is 75% H, 13% O and 11% As.", "ε∞ is 2.47. What follows is for the undistorted crystal, and leaves out any vibration that stays imaginary with the long wave's own field. By the others, 1/ε∞ − 1/ε₀, as a mean over directions, is 0.675, which is over 1/ε∞, as it can be only in an unstable crystal. The longitudinal polar modes that screen most lie between 33 and 145 meV. One mean stands for them only roughly. Of all this, only ε∞ counts as a value.", "Electrons, at Γ: the conductivity mass is 0.53, and α uses ⟨√m⟩² = 0.53. Summed over the polar modes, α is 6.98, and with a mean phonon of 76 meV the length √(ħ/2mω) is 9.7 Å. The polaron is bound by 616 meV, and its mass is 7.4. The polaron's binding and mass are unsure, since so strongly coupled a carrier may well trap itself and hop, which a large polaron's model doesn't describe. None of these numbers for the electrons counts as a value, since the crystal would distort.", "Holes, at a point near k = (0.37, 0.38, 0.01): the conductivity mass is 11, and α uses ⟨√m⟩² = 12. Summed over the polar modes, α is 32.60, and with a mean phonon of 76 meV the length √(ħ/2mω) is 2.1 Å. The polaron is bound by 8790 meV, and its mass is 260000. The polaron's binding and mass are unsure, since so strongly coupled a carrier may well trap itself and hop, which a large polaron's model doesn't describe. None of these numbers for the holes counts as a value, since the crystal would distort.", "The remaining notes are on the crystal's structure and ground state.", "Learned potentials relaxed some other structures of this formula and put them higher, and DFT didn't calculate them, so one may still be lower."]}, "run_times": {"this_property": ["r²SCAN DFPT Γ-point phonons, permittivity and Born charges with their ground state (24 atoms, 45 k-points, further k-points of its own for the field's response): 32 s on 16 vCPUs (AMD EPYC).", "r²SCAN single point with band energies, 2 runs (24 atoms, 45 k-points): 9 s (bands at 49 k-points) and 22 s (bands at 190 k-points) on 16 vCPUs (AMD EPYC).", "Together these used 17 vCPU-minutes."]}}